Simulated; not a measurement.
{"step": "AlH2I* → AlH2* + I*", "face": "RhAl(110)", "about": "Part of a network of reactions for the thermal atomic layer deposition of RhAl on itself. The slab was cut from the crystal at rev-vdW-DF2's lattice (a = 2.990 Å), and is 6.4 Å thick, with its lowest 50% of atoms held and Al and Rh outermost. In rev-vdW-DF2 it had the lowest surface energy of 8 endings of 5 low-index faces that aren't polar, each in its smallest cell, at chemical potentials midway between those of the film's equilibria with its two neighbouring solids. In rev-vdW-DF2's tests of this slab with Cl, CO and an adatom, a finer k-mesh than the energies' moved an energy of adsorption by up to 0.04 eV (2.3%), a wider cell (where the site was the same) by 0.009 eV (0.5%), and more held layers by 0.06 eV (3.7%), where the percentages are of those energies' mean size.", "method": "Plane-wave PAW DFT in our DFT code. rev-vdW-DF2 made the structures and vibrations, from starts that learned potentials proposed, and r²SCAN+rVV10, optB88-vdW and RPBE are single points on those structures. optB88-vdW is close kin to rev-vdW-DF2, so their agreement shows little, and RPBE has no dispersion, so it binds large fragments too weakly. A star marks what is adsorbed. Each fragment is alone in its cell on a clean face, where a film that grows is crowded and rough. Energies are electronic, with no zero-point energy unless they say so. The slab is Al32Rh32, with its lowest 32 atoms held, in a cell of 1.01 nm² by 22.5 Å, with a dipole correction. Its k-mesh is 2×2 shifted for structures and 3×3 for energies, which are extrapolated from a Gaussian smearing of 0.2 eV. Each energy had a search for lower electronic states. rev-vdW-DF2's also tested for a magnet, and the other methods have spin only where it found one. Wavenumbers are with the slab held still, so by the reduced mass the stretch of a bond to one of its atoms is too low, by up to about half where that atom is much the lighter. Reactants and products are each at their lowest found, and apart, from runs that aren't among those timed here. Free molecules and solids were relaxed in rev-vdW-DF2 too, in cells and meshes of their own, and each method has one cutoff for them and the slab. Atoms count as bonded within 1.22 times the sum of their covalent radii plus 0.1 Å, and hollows of different stacking aren't told apart.", "search": "The learned potential PET-MAD began 18 scans and 40 guesses with the bonds half made, and refined the lowest, which it also tried at 24 other places. Another learned potential climbed from 32 copies of the lowest tops. A second search began from a low pose of AlH2I* that DFT had relaxed. DFT tried 3 of the lowest paths, and a lower one may exist. Moves between sites and conformers are taken to be faster than the step. One calculator jumped between all these structures, which is the likely cause of any warning on its trajectory's energy.", "known_errors": ["Against 15 barriers of small molecules on Ru, Rh, Ir and NiAl, derived from measurements (three are those of functionals that match molecular beams, one of them RPBE), the mean absolute error was 0.41 eV (46% of the mean size) in rev-vdW-DF2, 0.50 (55%) in r²SCAN+rVV10, 0.35 (39%) in optB88-vdW and 0.16 (18%) in RPBE. On average rev-vdW-DF2 put the 7 from the gas 0.56 eV (77%) too low, the 5 splittings on the surface 0.29 eV (31%) too low and the 3 recombinations 0.28 eV (22%) too high. In rev-vdW-DF2, 29 differences between them of over 0.2 eV (0.87 on average) were 58% off, and 86% had the right sign. So rev-vdW-DF2 missed our pass mark (0.2 eV and 25%, with differences under 50% off and 85% right in sign). RPBE met it. Trends between faces are barely tested. No measured case had a halogen, a precursor or a large ligand, or was on Mo or a silicide.", "In all 26 whole reactions that were checked against tabulated enthalpies (of metal halides, carbonyls and RuO₄), all four methods put the way from the gaseous precursor to the film too far uphill, by a mean 1.6 to 1.9 eV a molecule (47% to 57% of the mean size). Their spread doesn't show this error, and how it's shared among the steps is unknown.", "A random 162 steps were searched again on PET-MAD alone, about three times as hard and from another seed. In rev-vdW-DF2 its top was over 0.1 eV lower (about 14% of a typical barrier) in 24, and that much higher in 11. Only 10 of the lower ones were converged saddles that lead to the products, and those were at most 0.5 eV lower.", "As a test of the program alone, VASP made r²SCAN+rVV10 single points on the same structures for 1099 steps of smaller fragments without spin. Its barriers differed from our DFT code's by a mean 0.004 eV (0.6% of their mean size), and by at most 0.03."], "outcome": "The top is a saddle that was converged on DFT's forces, with a negative curvature along its mode. DFT relaxations from its two sides gave the structures before and after it. Those could stop at 0.05 eV/Å, so either may be a shelf and no true minimum. The saddle's mode hardly changes the reacting Al–I distance, so it's mainly another motion, such as a turn, a slide or an approach to the slab.", "top_above_the_reactants_eV": {"rev-vdW-DF2": 0.61, "r²SCAN+rVV10": 0.76, "optB88-vdW": 0.51, "RPBE": 0.68, "range": "0.25 eV, 39% of their mean size (0.25 eV without RPBE)"}, "top_above_the_free_molecule_eV": {"rev-vdW-DF2": -2.6, "r²SCAN+rVV10": -2.93, "optB88-vdW": -2.51, "RPBE": -1.94, "range": "0.99 eV, 40% of their mean size (0.42 eV without RPBE)", "signs": "agree"}, "reaction_energy_eV": {"rev-vdW-DF2": -0.21, "r²SCAN+rVV10": -0.17, "optB88-vdW": -0.21, "RPBE": 0.05, "range": "0.26 eV, 162% of their mean size (0.04 eV without RPBE)", "signs": "differ, but only by RPBE's"}, "rates": {"about": "By transition-state theory, at kT/h over the highest in free energy of the top and the two sides, with no tunnelling, diffusion or count of equivalent paths. Where two fragments meet, a constant is per site, and is to be multiplied by both coverages. The adsorbate's atoms vibrate harmonically on a rigid slab, with imaginary modes and those under 50 cm⁻¹ raised to that, which understates the entropy of what is loosely bound.", "°C": [200, 300, 400], "forward": {"rev-vdW-DF2_zero_point_change_to_the_top_eV": 0.01, "rev-vdW-DF2_prefactor_over_the_top_at_300_°C_per_s": "8.3e+11", "log10_rate_constant_per_s": {"rev-vdW-DF2": [5.3, 6.4, 7.2], "r²SCAN+rVV10": [3.7, 5.1, 6.1], "optB88-vdW": [6.3, 7.3, 8.0], "RPBE": [4.6, 5.9, 6.8], "range": [2.6, 2.2, 1.9], "range_without_RPBE": [2.6, 2.2, 1.9]}}, "backward": {"rev-vdW-DF2_zero_point_change_to_the_top_eV": 0.0, "rev-vdW-DF2_prefactor_over_the_top_at_300_°C_per_s": "1.5e+12", "log10_rate_constant_per_s": {"rev-vdW-DF2": [3.4, 5.0, 6.0], "r²SCAN+rVV10": [2.2, 3.9, 5.2], "optB88-vdW": [4.5, 5.8, 6.7], "RPBE": [5.6, 6.7, 7.5], "range": [3.4, 2.8, 2.3], "range_without_RPBE": [2.3, 1.9, 1.5]}}, "from_the_gas": {"about": "Of an ideal gas that is trapped at every collision, and then either leaves or takes this step, on 15 sites a nm².", "collisions_per_site_and_s_at_10_Pa": [6500.0, 5900.0, 5400.0], "log10_chance_per_collision": {"rev-vdW-DF2": [0.0, 0.0, 0.0], "r²SCAN+rVV10": [0.0, 0.0, 0.0], "optB88-vdW": [0.0, 0.0, 0.0], "RPBE": [0.0, 0.0, 0.0], "range": [0.0, 0.0, 0.0], "range_without_RPBE": [0.0, 0.0, 0.0]}}}, "in_rev-vdW-DF2": {"apart": {"AlH2I*": "Al to 2 Al and 2 Rh; H to 1 Rh (×2)", "AlH2*": "Al to 2 Al and 2 Rh; H to 1 Rh", "I*": "I to 1 Al and 2 Rh"}, "along_the_path": {"before": {"eV_against_the_top_on_the_structures_mesh": -0.12, "parting_Al1–I4_Å": 2.49, "bonded": "Al to 2 Al and 2 Rh; H to 1 Rh; H to 1 Al"}, "top": {"eV_against_the_top_on_the_structures_mesh": 0.0, "parting_Al1–I4_Å": 2.54, "bonded": "Al to 2 Al and 2 Rh; H to 1 Rh"}, "after": {"eV_against_the_top_on_the_structures_mesh": -0.81, "parting_Al1–I4_Å": 3.64, "bonded": "Al to 2 Al and 2 Rh; H to 1 Rh; I to 1 Al and 2 Rh"}}, "at_the_top": {"bonds_to_the_slab_Å": {"Al1–Rh(s)": [2.51, 2.57], "Al1–Al(s)": [2.75, 3.02], "H2–Rh(s)": [1.65]}, "own_bonds_Å": {"Al1–H2": 1.99, "Al1–H3": 1.64, "Al1–I4": 2.54}, "bader_charge_e": 0.3, "bader_charges_e": {"Al1": 2.01, "H2": -0.3, "H3": -0.72, "I4": -0.68}, "work_function_eV": {"clean": 5.05, "with_it": 5.36}, "d_band_centre_of_the_bonded_atoms_when_clean_eV": -1.61, "largest_move_of_a_slab_atom_Å": 0.12, "wavenumbers_cm-1": "41i 25 72 155 206 278 309 440 532 683 1661 1735", "structure_Å": "Al1 0.00 0.00 1.93; H2 1.22 1.53 1.54; H3 -1.27 0.90 2.43; I4 1.45 -1.20 3.62; Al(s) -1.61 1.21 0.05; Al(s) 1.95 -1.30 0.01; Rh(s) 1.08 1.20 -0.07; Rh(s) -0.65 -1.24 -0.16"}}, "notes": ["No barrier was sought between the gas and its adsorbed state."], "doubts": ["Some of these results are doubtful; see the notes after them."], "notes_on_the_results": {"doubts": ["AlH2I* is 0.38 eV higher in rev-vdW-DF2 in the lowest pose found with no bond past the usual limit."]}, "run_times": ["a search for a fragment's poses with the learned potential PET-MAD (68 atoms): 164 s on 16 vCPUs (Intel Xeon).", "a search for a step's saddles with the learned potential PET-MAD, 2 runs (68 atoms): 717 to 757 s each on 16 vCPUs (AMD EPYC).", "rev-vdW-DF2 search for a saddle and its ends in our DFT code, with the learned potential PET-MAD choosing the steps, 3 runs (68 atoms): 257 to 930 s each on 16 vCPUs (AMD EPYC, Intel Xeon).", "rev-vdW-DF2 relaxation of a slab in our DFT code (64 atoms): 21 s on 16 vCPUs (AMD EPYC).", "rev-vdW-DF2 single point on a slab in our DFT code, with a search for lower electronic states, 3 runs (64 to 68 atoms): 12 to 572 s each on 16 vCPUs (AMD EPYC, Intel Xeon).", "r²SCAN+rVV10 single point on a slab in our DFT code, with a search for lower electronic states, 2 runs (64 to 68 atoms): 55 to 77 s each on 16 vCPUs (AMD EPYC).", "optB88-vdW single point on a slab in our DFT code, with a search for lower electronic states, 2 runs (64 to 68 atoms): 19 to 50 s each on 16 vCPUs (AMD EPYC).", "RPBE single point on a slab in our DFT code, with a search for lower electronic states, 2 runs (64 to 68 atoms): 16 to 33 s each on 16 vCPUs (AMD EPYC, Intel Xeon).", "searches for saddles and their ends with a learned potential, and not DFT (68 atoms): 19 s on one shared H100.", "rev-vdW-DF2 force constants of an adsorbate by finite differences in our DFT code (68 atoms): 421 s on 16 vCPUs (Intel Xeon)."]}